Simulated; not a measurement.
{"formula": "KZn4As2P", "space_group": "P4/mmm", "property": "orbital make-up of the electronic states", "method": {"name": "r²SCAN, with Löwdin's projections of the states", "program": "our DFT code", "known_error": "In our tests on 61 crystals, our DFT code and VASP agreed within 0.05 eV on a centre and 1 point on a share nine times in ten, but another choice of orbitals often changes a share by 10 to 60% of itself, and typically moves a centre by 0.1 eV, or by 0.3 for an early metal's d and 0.7 for a metal's p."}, "notes": ["Our DFT code projects the states on free atoms' orbitals, made orthogonal by Löwdin's method, and our own script averages over energy, so counts and shares are approximate.", "A shell's centre is the mean energy of the middle 80% of its filled states, over all its element's atoms, and its marks are the means around their 10% and 90% points. Its count includes its share of the bonds, so a formally empty shell has one too.", "In our tests against measurement (in arXiv:1505.05245 and arXiv:2007.11150), r²SCAN put the d states of Zn and Cd 1.6 to 3.2 eV too high.", "Energies are from the valence-band top, and states are counted down to −17 eV. A shell may have gaps between its marks, so its centre is a mean and needn't be a level. Weight in a distant band can pull a mark far out, and the centre too.", "The shares of the highest filled and the lowest empty state are means over any states that are degenerate with them. Those within 0.3 eV can differ, since a flatter band nearby can outweigh that state."], "caution": "Some of these results are doubtful; see the notes after them.", "structure": {"cell": {"a": 4.086, "c": 10.085}, "sites": [["K", "1a", 0, 0, 0], ["Zn", "4i", 0, 0.5, 0.3449], ["As", "2h", 0.5, 0.5, 0.2059], ["P", "1b", 0, 0, 0.5]], "relaxed_in": "r²SCAN", "starting_structure": "a calculated one, made by putting other elements into a structure from the Materials Project or the Crystallography Open Database and relaxing it with the learned potential PET-OMat"}, "values": {"filled_shells": {"K 3p": {"electrons_per_atom": 6.0, "centre_eV": -14.74, "lower_mark_eV": -14.8, "upper_mark_eV": -14.7}, "Zn 3d": {"electrons_per_atom": 10.0, "centre_eV": -7.49, "lower_mark_eV": -7.9, "upper_mark_eV": -7.1}, "As 4s": {"electrons_per_atom": 1.8, "centre_eV": -10.59, "lower_mark_eV": -11.7, "upper_mark_eV": -5.2}, "As 4p": {"electrons_per_atom": 4.6, "centre_eV": -2.46, "lower_mark_eV": -5.7, "upper_mark_eV": -0.8}, "P 3p": {"electrons_per_atom": 4.8, "centre_eV": -3.66, "lower_mark_eV": -7.2, "upper_mark_eV": -0.9}}, "shares_within_0.3_eV_of_the_valence_band_top_percent": {"As 4p": 62, "P 3p": 29, "Zn 3d": 5, "the rest": 3}, "shares_within_0.3_eV_of_the_conduction_band_bottom_percent": {"P 3p": 3, "Zn 3d": 1, "As 4p": 1, "the rest": 95}, "shares_of_the_highest_filled_state_percent": {"As 4p": 62, "P 3p": 30, "Zn 3d": 5, "the rest": 2}, "shares_of_the_lowest_empty_state_percent": {"Zn 3d": 1, "the rest": 99}}, "ground_state": {"method": "r²SCAN", "program": "our DFT code", "energy_above_hull_meV_per_atom": 10, "magnetic_order": "none"}, "notes_on_the_results": {"notes": ["The highest energy at which K 3p holds most of the states is −14.65 eV, and the next band begins 1.85 eV above that.", "The rest of the states lies in shells that aren't named, such as most elements' outer s, or in no orbital, as between the atoms. At the conduction-band bottom it is so large that the named shells are a poor description. Most metals' empty p shells aren't projected on, so their neighbours' counts and shares take in part of that weight.", "The remaining notes are on the crystal's structure and ground state.", "In r²SCAN, a gap as narrow as this crystal's is often half the real one, or less."]}, "run_times": {"this_property": ["Our DFT code, r²SCAN single point with density of states (8 atoms, 147 k-points, 1,176-point k-mesh for the density of states): 10 s on 16 vCPUs (Intel Xeon)."]}}